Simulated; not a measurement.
{"formula": "Lu2ZnSe4", "space_group": "Fd-3m", "property": "refractive index and optical absorption", "method": {"name": "r²SCAN+rVV10 by independent particles, moved to HSE06's gap, without excitons, local fields, phonons or spin–orbit coupling", "program": "dft", "known_error": "In our tests on 54 crystals with direct gaps over 1.2 eV, it missed the refractive index measured below the gap by 3% on average, while Abbe numbers were about a quarter too high, and absorption near the edge was often only half the measured."}, "notes": ["The onsets share the error of HSE06's gap. In our tests on 150 semiconductors to which it gave 1 to 4 eV, HSE06 missed the measured gap by 0.3 eV on average, and was up to about 1 eV too narrow in ionic ones."], "caution": "Some of these results are doubtful; see the notes after them.", "structure": {"origin_choice": 2, "cell": {"a": 11.23}, "sites": [["Zn", "8a", 0.125, 0.125, 0.125], ["Lu", "16d", 0.5, 0.5, 0.5], ["Se", "32e", 0.2522, 0.2522, 0.2522]], "relaxed_in": "r²SCAN+rVV10", "starting_structure": "a guess, made by putting other elements into a known structure and scaling its cell"}, "values": {"refractive_index_at_long_wavelengths": 2.59, "electronic_permittivity": 6.72, "refractive_index_at_589_nm": 2.76, "abbe_number": null, "onset_of_direct_absorption_at_1_per_μm_eV": 2.68, "onset_above_band_gap_eV": 1.59, "onset_of_direct_absorption_at_10_per_μm_eV": 3.34, "direct_absorption_at_589_nm_per_μm": 0.5, "efficiency_of_an_ideal_solar_cell_0.5_μm_thick_by_direct_absorption_percent": 16.4}, "ground_state": {"method": "r²SCAN+rVV10", "program": "dft", "energy_above_hull_meV_per_atom": 29, "magnetic_order": "none"}, "notes_on_the_results": {"notes": ["Every transition is moved up by 0.47 eV, which makes the least direct gap 1.08 eV, as in HSE06. That is also its band gap.", "The transition across r²SCAN+rVV10's least direct gap, at Γ, is weak: its Kane energy 2|p|²/m is 0.92 eV, as a mean over polarisations. That is summed over the 3 transitions within about 0.03 eV of the lowest. The first transition at that point whose mean Kane energy is 1 eV or more lies 1.90 eV higher.", "Direct absorption that is under 1 per μm, but can still matter in a thick piece, begins at the least direct gap of 1.08 eV.", "Up to 8 eV, the mean ε₂, smoothed by 0.1 eV, has peaks of 0.31 at 1.3 eV, 12 at 4.1 eV, 8.1 at 5.0 eV and 9.0 at 7.6 eV.", "Light of 589 nm lies above the direct gap, so the index there is the real part of a complex one, which we haven't tested and which can change fast with the wavelength. The index rises by 0.2058 from 656 to 486 nm, for an Abbe number of 8.6, which doesn't count, since the crystal absorbs at or near those wavelengths.", "Sunlight (AM1.5G) offers 44.5 mA/cm² above the band gap of 1.08 eV, of which a film 500 nm thick on a mirror, with no reflection at its front, absorbs 23.0. With only the radiative loss of a perfect absorber with that gap, a film's efficiency would be 16.4%.", "Spin–orbit coupling, which is left out, narrows the least direct gap by 0.17 eV, and may move the onsets by as much. The absorption at 589 nm could then be much stronger.", "The remaining notes are on the crystal's structure and ground state.", "At its size, the gap in r²SCAN+rVV10 is typically 20 to 40% too narrow, by our tests, and can be under half the real one."]}, "run_times": {"this_property": ["HSE06 single point (14 atoms, 4×4×4 k-mesh): 39 s on 16 vCPUs (Intel Xeon).", "r²SCAN+rVV10 single point with independent-particle optics (14 atoms, 5×5×5 k-mesh, 211 bands, k·p interpolation between the k-points): 81 s on 4 vCPUs (Intel Xeon).", "r²SCAN+rVV10 single point with independent-particle optics (14 atoms, 5×5×5 k-mesh, 1 k-point for the optics, 42 empty bands): 49 s on 4 vCPUs (Intel Xeon).", "Together these used 19 vCPU-minutes."]}}